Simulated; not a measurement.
{"formula": "LaZnSbO", "space_group": "P4/nmm", "property": "Raman spectrum", "method": {"name": "harmonic modes at Γ, from force constants and Raman tensors by perturbation theory in r²SCAN, with Placzek's formula for a powder's areas at 532 nm and 300 K, off resonance", "program": "The DFT code, with our own scripts for the modes, their symmetries and their areas", "known_error": "In our tests on 40 insulators, half of 110 measured Raman lines were met within 1.4%, and nine in ten within 7%."}, "notes": ["Strongest means of largest area. Widths aren't calculated, and a narrow line may stand taller.", "Only a few kinds of bond are examined in naming a mode's motion, so it may also stretch others.", "The values leave out spin–orbit coupling.", "The remaining notes are on the crystal's structure and ground state.", "With spin–orbit coupling a gap in r²SCAN is usually too narrow, so it needn't be nearer the real one than the gap without."], "caution": "Some of these results are doubtful; see the notes after them.", "structure": {"origin_choice": 2, "cell": {"a": 4.228, "c": 9.602}, "sites": [["La", "2c", 0.25, 0.25, 0.3796], ["Zn", "2a", 0.75, 0.25, 0], ["Sb", "2c", 0.25, 0.25, 0.8226], ["O", "2b", 0.75, 0.25, 0.5]], "relaxed_in": "r²SCAN", "starting_structure": "a calculated one from the Materials Project"}, "values": {"lines_allowed_by_symmetry": 8, "strongest_line_cm-1": null, "strongest_line_percent_of_area": null, "strongest_line_efficiency_1e-9_per_cm_per_sr": null, "total_efficiency_1e-9_per_cm_per_sr": null, "lines": [{"frequency_cm-1": 49, "symmetry": "Eg", "area_percent_of_strongest": null, "kinetic_energy_and_motion": "Sb 69%, Zn 28%"}, {"frequency_cm-1": 120, "symmetry": "Eg", "area_percent_of_strongest": null, "kinetic_energy_and_motion": "La 97%"}, {"frequency_cm-1": 120, "symmetry": "B1g", "area_percent_of_strongest": null, "kinetic_energy_and_motion": "Zn 100%"}, {"frequency_cm-1": 146, "symmetry": "A1g", "area_percent_of_strongest": null, "kinetic_energy_and_motion": "Sb 94%"}, {"frequency_cm-1": 155, "symmetry": "Eg", "area_percent_of_strongest": null, "kinetic_energy_and_motion": "Zn 69%, Sb 30%"}, {"frequency_cm-1": 174, "symmetry": "A1g", "area_percent_of_strongest": null, "kinetic_energy_and_motion": "La 94%"}, {"frequency_cm-1": 291, "symmetry": "B1g", "area_percent_of_strongest": null, "kinetic_energy_and_motion": "O 100%; stretches La–O"}, {"frequency_cm-1": 385, "symmetry": "Eg", "area_percent_of_strongest": null, "kinetic_energy_and_motion": "O 100%; stretches La–O"}], "optical_modes_by_where_symmetry_allows_them": {"Raman": "2A1g + 2B1g + 4Eg", "infrared": "3A2u + 3Eu"}, "mean_electronic_permittivity": null}, "ground_state": {"method": "r²SCAN", "program": "dft", "energy_above_hull_meV_per_atom": 0, "magnetic_order": "none"}, "notes_on_the_results": {"notes": ["In r²SCAN the crystal has almost no gap, so any laser would be in resonance.", "In r²SCAN the least direct gap is only 0.20 eV, under our limit of 0.7 eV, below which a response of third order depends strongly on the gap, and may not be converged. So the lines' areas, the permittivity and any longitudinal frequency are unsettled, and nothing that rests on them counts as a value.", "Its lines under 50 cm⁻¹ aren't counted among the strongest, in the shares or in the efficiencies. They lie close to the laser's own line, and their areas go nearly as the inverse square of an unsure frequency. As calculated, and in percent of the strongest line above 50 cm⁻¹, the area is 657 at 49 cm⁻¹.", "By the unsettled areas, the line of largest area above 50 cm⁻¹, at 146 cm⁻¹ and of symmetry A1g, has an efficiency of 706 × 10⁻⁹ per cm and steradian, and 33% of the area of all the lines above 50 cm⁻¹. Together, they have 2114 × 10⁻⁹ per cm and steradian.", "The line at 291 cm⁻¹ is 81% as strong as the strongest, so a small error could make them change places.", "In the vibration at 146 cm⁻¹, with the largest move of an atom taken as 0.1 Å, the first-order changes of length include +0.06 Å for Zn–Sb (2.71 Å long) and −0.12 to −0.04 Å for La–Sb (3.56 to 4.25 Å long, and changing most at 4.25).", "With a least direct gap of only 0.20 eV in r²SCAN, the Raman strengths are rough, and in our test a gap of 1.2 eV gave ZnO the wrong strongest line. They grow fast as a gap narrows, so any error in the gap shows in them, and a laser of 2.33 eV that is near the real gap, or above it, gives other strengths, by resonance.", "A separate calculation of its harmonic spectrum, by frozen waves, found no imaginary mode at its own wavevectors.", "The remaining notes are on the crystal's structure and ground state.", "In r²SCAN, a gap as narrow as this crystal's is often half the real one, or less."]}, "run_times": {"this_property": ["r²SCAN DFPT Γ-point phonons with their ground state, 2 runs (8 atoms): 42 s (256 k-points) and 70 s (864 k-points) on 16 vCPUs (AMD EPYC).", "r²SCAN DFPT Raman tensors and χ⁽²⁾ with their ground state (8 atoms, 108 k-points, 605-point k-mesh for the density and further k-points of its own for the field's response): 9.8 min on 16 vCPUs (AMD EPYC).", "Together these used 3.1 vCPU-hours."]}}